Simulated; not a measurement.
{"material": "amorphous Y₆₂Nb₃₈ oxide", "family": "amorphous high-κ oxides", "design": {"base": "Y", "second": "Nb", "second_percent": 38, "third": null, "third_percent": 0, "fourth": null, "fourth_percent": 0, "nitrogen": 0}, "nominal_atomic_percent": {"Nb": 13.19, "O": 65.28, "Y": 21.53}, "method": "One cell of this glass, which learned potentials quenched from the melt and DFT then relaxed. One cell's values scatter about the glass's. Springs kept the hot anions from pairing. So fast a quench leaves more disorder than a real glass has, and the composition may really crystallise or unmix. VASP then calculated the cells in r²SCAN+rVV10 at one k-point, without spin. A cell counts as relaxed if no force is over 0.15 eV/Å. A learned potential proposes how the ions follow a strain or a field, and directions in which it slides are pinned. That can leave one cell's modulus a fifth too high. The moduli are Voigt's averages, an upper bound. Neighbours are counted within 1.32 times the cation's usual distance to its three nearest anions, and their means are over the cations. The mean bond length averages each kind of bond's median. The formation energy is from the elements' crystals and molecules, whose runs had their own cutoff and k-meshes, with no correction. The electrons' responses are plain r²SCAN's. The spectrum is of independent electrons on a finer mesh, with the empty bands raised by HSE06's shift. Tauc's line is fitted where α is 30,000 to 200,000 per cm, and no gap is given where it ends well below the cells' lowest transitions. The index is at 633 nm, from ε∞ in a finite field, with that spectrum's dispersion.", "check_against_measurements": {"summary": "Against measurements on dense films and bulk glasses of oxides and oxynitrides, this method's mean error, and its root-mean-square error in a change, were: density 1% low and 5% (45 cases); Young's modulus 18% low and 21% (29 cases); index 1% high and 3% (34 cases); dielectric constant κ 3% low and 37% (76 cases); Tauc gap 13% low and 23% (31 cases, and 1 with no value). Over amorphous materials of all sorts, they were 1% high and 2% for 50 bond lengths, and 1% high and 13% for 53 coordination numbers. No formation energy or thermal conductivity was compared.", "properties": {"density": {"bar": "met", "least_change_taken_as_resolved": "12%"}, "Young's modulus": {"bar": "missed, with an error in a change of 21% (23% among films), against a bar of 11% and 64% for predicting no change", "least_change_taken_as_resolved": "26%"}, "refractive index": {"bar": "missed, with an error in a change of 4.1% among films, against a bar of 3.5% and 19% for predicting no change", "least_change_taken_as_resolved": "7%"}, "dielectric constant κ": {"bar": "missed, with an error in a change of 37% (45% among films), against a bar of 15% and 90% for predicting no change", "least_change_taken_as_resolved": "57%"}, "Tauc gap": {"bar": "missed, with an error in a change of 23%, against a bar of 9% and 39% for predicting no change", "least_change_taken_as_resolved": "26%"}, "mean bond length": {"bar": "missed, with an error in a change of 2.7% among films, against a bar of 2% and 22% for predicting no change", "least_change_taken_as_resolved": "4%"}, "mean coordination number": {"bar": "missed, with an error in a change of 13% (15% among films), against a bar of 10% and 69% for predicting no change", "least_change_taken_as_resolved": "17%"}}}, "atoms_in_the_cell": {"Nb": 13, "O": 64, "Y": 21}, "density_g_per_cm3": 5.208, "youngs_modulus_gpa": 108.06, "mean_coordination": 6.5, "mean_bond_length_angstrom": 2.21, "formation_energy_ev_per_atom": -3.5, "bulk_modulus_gpa": 111.836, "shear_modulus_gpa": 40.352, "failures": [], "structure_from_the_learned_potential": {"cubic_cell_side_angstrom": 10.943, "positions_angstrom": {"Nb": [[4.077, 9.673, 4.102], [9.289, 5.712, 3.817], [3.324, 0.459, 0.514], [1.62, 7.266, 7.028], [4.247, 6.179, 5.268], [5.511, 6.478, 10.364], [5.066, 8.781, 7.167], [8.525, 10.361, 2.955], [0.538, 10.161, 1.327], [2.232, 1.878, 3.322], [0.077, 5.195, 8.804], [6.265, 1.29, 9.303], [9.137, 2.754, 7.495]], "O": [[4.529, 7.764, 0.492], [5.732, 10.643, 7.541], [4.97, 0.195, 10.559], [7.778, 3.853, 6.658], [9.365, 9.932, 7.447], [5.279, 8.401, 8.946], [2.149, 6.178, 5.294], [5.893, 3.374, 2.803], [9.344, 2.615, 1.43], [7.514, 1.527, 7.889], [7.16, 7.563, 10.664], [8.706, 9.615, 4.743], [0.049, 4.676, 3.967], [5.924, 5.618, 8.658], [5.84, 1.809, 5.388], [1.87, 8.094, 8.725], [2.307, 9.812, 0.076], [9.484, 9.938, 1.222], [7.38, 10.627, 9.986], [10.784, 6.705, 7.521], [0.132, 0.141, 10.627], [0.705, 8.296, 1.325], [2.044, 5.626, 1.589], [7.565, 6.121, 3.078], [8.809, 6.448, 5.45], [2.625, 2.622, 7.26], [3.725, 9.885, 6.16], [0.995, 0.11, 7.515], [4.178, 4.455, 6.08], [8.446, 3.856, 3.794], [4.966, 8.064, 4.959], [3.676, 5.706, 10.07], [10.506, 10.914, 3.164], [7.586, 8.716, 2.389], [6.902, 8.205, 6.826], [9.442, 1.564, 6.029], [9.592, 8.406, 9.858], [0.765, 3.736, 9.884], [2.978, 3.495, 3.831], [6.084, 10.178, 4.384], [0.933, 2.585, 2.187], [1.872, 5.262, 7.787], [9.404, 5.384, 1.394], [2.679, 8.634, 3.565], [3.749, 7.223, 7.008], [6.171, 5.931, 5.579], [9.752, 1.911, 9.066], [1.026, 1.812, 4.794], [5.838, 5.108, 0.653], [3.794, 1.97, 1.797], [4.183, 5.939, 3.454], [10.907, 3.499, 7.202], [0.298, 6.213, 10.341], [8.06, 1.088, 3.845], [4.904, 2.309, 8.517], [9.167, 4.737, 8.684], [2.637, 1.617, 10.28], [4.577, 10.228, 2.229], [0.948, 8.606, 5.978], [7.051, 2.381, 10.55], [7.232, 0.273, 1.669], [10.188, 7.261, 3.16], [3.599, 0.662, 4.299], [1.979, 0.186, 2.146]], "Y": [[0.18, 9.556, 8.87], [7.458, 0.272, 5.96], [10.775, 10.537, 5.762], [5.717, 1.166, 3.088], [2.376, 7.379, 10.851], [3.935, 4.358, 8.313], [0.286, 4.312, 0.976], [1.401, 6.867, 3.286], [9.254, 7.555, 0.915], [4.049, 4.383, 1.93], [4.11, 1.135, 6.579], [6.107, 9.436, 0.728], [1.101, 1.892, 8.708], [7.155, 7.868, 4.476], [6.467, 3.83, 4.889], [7.631, 4.067, 1.562], [9.993, 2.346, 3.611], [7.71, 5.871, 7.328], [8.942, 1.015, 0.038], [7.886, 8.988, 8.76], [1.659, 3.957, 5.761]]}}, "structure_relaxed_by_dft": {"cubic_cell_side_angstrom": 10.933, "positions_angstrom": {"Nb": [[4.078, 9.663, 4.095], [9.262, 5.699, 3.789], [3.336, 0.443, 0.522], [1.623, 7.249, 7.036], [4.226, 6.185, 5.266], [5.507, 6.473, 10.342], [5.066, 8.777, 7.157], [8.53, 10.334, 2.951], [0.55, 10.142, 1.307], [2.238, 1.874, 3.313], [0.061, 5.188, 8.795], [6.254, 1.276, 9.298], [9.117, 2.756, 7.491]], "O": [[4.532, 7.758, 0.489], [5.731, 10.637, 7.544], [4.971, 0.176, 10.538], [7.762, 3.847, 6.644], [9.366, 9.97, 7.433], [5.245, 8.378, 8.934], [2.131, 6.182, 5.292], [5.88, 3.367, 2.791], [9.356, 2.626, 1.418], [7.514, 1.529, 7.886], [7.168, 7.55, 10.626], [8.706, 9.606, 4.74], [0.052, 4.687, 3.934], [5.911, 5.598, 8.642], [5.834, 1.819, 5.375], [1.872, 8.072, 8.737], [2.293, 9.79, 0.07], [9.486, 9.914, 1.205], [7.386, 10.612, 9.981], [10.76, 6.694, 7.527], [0.14, 0.15, 10.606], [0.708, 8.274, 1.344], [2.035, 5.62, 1.585], [7.499, 6.085, 3.116], [8.799, 6.414, 5.447], [2.623, 2.636, 7.264], [3.723, 9.88, 6.154], [1.024, 0.14, 7.492], [4.156, 4.454, 6.067], [8.434, 3.835, 3.784], [4.965, 8.061, 4.97], [3.669, 5.687, 10.073], [10.495, 10.903, 3.151], [7.591, 8.693, 2.38], [6.912, 8.209, 6.828], [9.439, 1.583, 6.011], [9.616, 8.429, 9.83], [0.815, 3.76, 9.882], [2.975, 3.496, 3.824], [6.083, 10.155, 4.372], [0.944, 2.58, 2.173], [1.865, 5.264, 7.777], [9.377, 5.392, 1.441], [2.684, 8.607, 3.573], [3.736, 7.222, 7.002], [6.146, 5.939, 5.612], [9.746, 1.929, 9.07], [1.027, 1.8, 4.788], [5.843, 5.108, 0.646], [3.798, 1.956, 1.798], [4.197, 5.925, 3.452], [10.894, 3.516, 7.202], [0.235, 6.209, 10.346], [8.056, 1.08, 3.837], [4.908, 2.307, 8.505], [9.14, 4.711, 8.687], [2.644, 1.599, 10.276], [4.573, 10.216, 2.22], [0.939, 8.617, 6.03], [7.032, 2.373, 10.547], [7.236, 0.261, 1.666], [10.144, 7.276, 3.163], [3.59, 0.656, 4.297], [1.975, 0.184, 2.14]], "Y": [[0.208, 9.564, 8.828], [7.456, 0.282, 5.951], [10.776, 10.555, 5.748], [5.726, 1.165, 3.091], [2.374, 7.359, 10.856], [3.92, 4.344, 8.306], [0.269, 4.304, 0.984], [1.37, 6.844, 3.286], [9.27, 7.548, 0.876], [4.038, 4.387, 1.911], [4.097, 1.141, 6.574], [6.121, 9.418, 0.731], [1.103, 1.904, 8.718], [7.158, 7.857, 4.484], [6.45, 3.857, 4.867], [7.614, 4.049, 1.557], [9.982, 2.337, 3.605], [7.695, 5.865, 7.327], [8.936, 1.008, 0.042], [7.905, 8.996, 8.735], [1.66, 3.949, 5.755]]}}, "run_times": ["melt and quench on the learned potential PET-MAD-S 1.6 (with VASP's single points, to correct its pressure), 6 runs (98 atoms): 8,248 to 15,454 s each on 4 vCPUs (AMD EPYC).", "r²SCAN+rVV10 relaxation in VASP, 6 runs (98 atoms): 333 to 3,164 s each on 16 vCPUs (AMD EPYC, Intel Xeon).", "r²SCAN response to a field in VASP, 4 runs (98 atoms): 1,958 to 3,165 s each on 16 vCPUs (AMD EPYC).", "r²SCAN+rVV10 force constants in VASP, 4 runs (98 atoms): 545 to 683 s each on 16 vCPUs (AMD EPYC).", "r²SCAN+rVV10 elastic constants in VASP, 6 runs (98 atoms): 911 to 1,882 s each on 16 vCPUs (AMD EPYC).", "HSE06 levels in VASP, 4 runs (98 atoms): 327 to 401 s each on 16 vCPUs (AMD EPYC, Intel Xeon).", "r²SCAN optical spectrum in VASP, 4 runs (98 atoms): 712 to 1,205 s each on 16 vCPUs (AMD EPYC)."]}